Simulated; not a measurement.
{"formula": "Ba11InAs9", "space_group": "Iba2", "property": "electric field gradients and quadrupole couplings", "method": {"name": "r²SCAN+rVV10", "program": "dft", "known_error": "In our tests on 74 crystals, 83 quadrupole couplings of various elements lay typically 10% from the measured ones, and within 25% four times in five, though small ones can be far off."}, "notes": ["The gradients are for atoms at rest. Vzz is the tensor's principal value of largest size. A coupling is the size of eQVzz/h, for the isotope's tabulated quadrupole moment Q (Stone, IAEA, INDC(NDS)-0833, 2021). A site's number counts its element's sites in the structure's order.", "Spin–orbit coupling is left out, which can move the gradients at and beside In. In our tests it moved some heavy elements' by next to nothing, and Bi's in Bi₂Se₃ by over half.", "The remaining notes are on the crystal's structure and ground state.", "The gap in r²SCAN+rVV10 is typically 20 to 30% too narrow, by our tests."], "caution": "Some of these results are doubtful; see the notes after them.", "values": {"sites": {"Ba1": {"Vzz_1e21_V_per_m2": -15.4, "asymmetry": 0.75, "isotope": "137Ba", "quadrupole_coupling_size_MHz": 87.8, "highest_NQR_line_MHz": 47.8}, "Ba2": {"Vzz_1e21_V_per_m2": -8.97, "asymmetry": 0.84, "isotope": "137Ba", "quadrupole_coupling_size_MHz": 51.2, "highest_NQR_line_MHz": 28.4}, "Ba3": {"Vzz_1e21_V_per_m2": -11.5, "asymmetry": 0.8, "isotope": "137Ba", "quadrupole_coupling_size_MHz": 65.7, "highest_NQR_line_MHz": 36.2}, "Ba4": {"Vzz_1e21_V_per_m2": -15.7, "asymmetry": 0.26, "isotope": "137Ba", "quadrupole_coupling_size_MHz": 89.4, "highest_NQR_line_MHz": 45.2}, "Ba5": {"Vzz_1e21_V_per_m2": -9.93, "asymmetry": 0.32, "isotope": "137Ba", "quadrupole_coupling_size_MHz": 56.7, "highest_NQR_line_MHz": 28.8}, "Ba6": {"Vzz_1e21_V_per_m2": 12.6, "asymmetry": 1.0, "isotope": "137Ba", "quadrupole_coupling_size_MHz": 72.0, "highest_NQR_line_MHz": 41.5}, "In": {"Vzz_1e21_V_per_m2": -3.38, "asymmetry": 0.5, "isotope": "115In", "quadrupole_coupling_size_MHz": 63.0, "highest_NQR_line_MHz": 10.3}, "As1": {"Vzz_1e21_V_per_m2": 7.68, "asymmetry": 0.29, "Vzz_axis": "at 80° to its shortest bond (to Ba)", "isotope": "75As", "quadrupole_coupling_size_MHz": 57.7, "highest_NQR_line_MHz": 29.3}, "As2": {"Vzz_1e21_V_per_m2": 24.2, "asymmetry": 0.52, "Vzz_axis": "towards a neighbouring As", "isotope": "75As", "quadrupole_coupling_size_MHz": 182, "highest_NQR_line_MHz": 94.9}, "As3": {"Vzz_1e21_V_per_m2": 14.7, "asymmetry": 0.32, "Vzz_axis": "towards a neighbouring In", "isotope": "75As", "quadrupole_coupling_size_MHz": 111, "highest_NQR_line_MHz": 56.2}, "As4": {"Vzz_1e21_V_per_m2": 20.0, "asymmetry": 0.29, "Vzz_axis": "towards a neighbouring In", "isotope": "75As", "quadrupole_coupling_size_MHz": 150, "highest_NQR_line_MHz": 76.2}, "As5": {"Vzz_1e21_V_per_m2": 6.83, "asymmetry": 0.51, "Vzz_axis": "at 84° to its shortest bond (to Ba)", "isotope": "75As", "quadrupole_coupling_size_MHz": 51.4, "highest_NQR_line_MHz": 26.8}}}, "structure": {"cell": {"a": 12.344, "b": 13.138, "c": 17.418}, "sites": [["Ba", "4a", 0, 0, 0], ["Ba", "8c", 0.0778, 0.2773, 0.0277], ["Ba", "8c", 0.0968, 0.2708, 0.3399], ["Ba", "8c", 0.1512, 0.1749, 0.6818], ["Ba", "8c", 0.1833, 0.4463, 0.5569], ["Ba", "8c", 0.1856, 0.4433, 0.816], ["In", "4a", 0, 0, 0.2876], ["As", "4b", 0, 0.5, 0.4344], ["As", "8c", 0.0298, 0.4095, 0.1873], ["As", "8c", 0.1222, 0.1099, 0.183], ["As", "8c", 0.1374, 0.1313, 0.8681], ["As", "8c", 0.1758, 0.1791, 0.5014]], "relaxed_in": "r²SCAN+rVV10", "starting_structure": "a guess, made by putting other elements into a known structure and scaling its cell"}, "ground_state": {"method": "r²SCAN+rVV10", "program": "dft", "energy_above_hull_meV_per_atom": 0, "magnetic_order": "none"}, "notes_on_the_results": {"notes": ["By Löwdin's projections, As2's p orbital along the axis of Vzz holds 0.97 electrons, and the two across it 1.40 each on average; As3's p orbital along the axis of Vzz holds 1.15 electrons, and the two across it 1.39 each on average; As4's p orbital along the axis of Vzz holds 1.10 electrons, and the two across it 1.39 each on average. These counts move charge from anions to cations, so they compare only between sites with like neighbours, and to about 0.03 electron. In our tests such counts followed large changes of a gradient, but not always those of about 10%.", "Where the asymmetry is near 1, Vzz's sign and axis say little."]}, "run_times": {"this_property": ["r²SCAN+rVV10 single point with electric field gradients (42 atoms, 3×3×3 k-mesh): 86 s on 16 vCPUs (Intel Xeon).", "r²SCAN+rVV10 single point (42 atoms, 3×3×3 k-mesh): 96 s on 16 vCPUs (Intel Xeon).", "Together these used 49 vCPU-minutes."]}}